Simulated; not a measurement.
{"formula": "Mg2Ir12Si7", "space_group": "P-6", "property": "plasma frequency and Fermi velocity", "method": {"name": "r²SCAN", "program": "The DFT code and BoltzTraP2 26.3.1", "known_error": "In our tests on 28 metals, its plasma frequencies missed the measured ones by 13% in the median and were mostly too high, most of all in the magnets Fe and FeSn, at 1.7 and 2.6 times the measured."}, "notes": ["BoltzTraP2 interpolated the bands from 234 irreducible k-points. The sums over the Fermi surface are at 300 K, without spin–orbit coupling. The plasma frequency is Drude's, unscreened. All electrons are taken to have one mean free path λ, which isn't calculated. Correlations that make electrons heavier are left out."], "values": {"plasma_frequency_eV": 1.42, "rms_fermi_velocity_1e5_m_per_s": 2.28, "resistivity_times_mean_free_path_1e-16_ohm_m2": 60.0, "lowest_plasma_frequency_eV": 0.83, "highest_plasma_frequency_eV": 2.16, "resistivity_times_mean_free_path_along_best_axis_1e-16_ohm_m2": 26.7, "resistivity_times_mean_free_path_along_worst_axis_1e-16_ohm_m2": 159}, "structure": {"cell": {"a": 9.589, "c": 3.842}, "sites": [["Mg", "1a", 0, 0, 0], ["Mg", "1d", "1/3", "2/3", 0.5], ["Ir", "3j", 0.1059, 0.3996, 0], ["Ir", "3j", 0.3927, 0.217, 0], ["Ir", "3k", 0.0537, 0.7778, 0.5], ["Ir", "3k", 0.5364, 0.107, 0.5], ["Si", "1e", "2/3", "1/3", 0], ["Si", "3j", 0.0806, 0.6273, 0], ["Si", "3k", 0.2592, 0.0448, 0.5]], "relaxed_in": "r²SCAN", "starting_structure": "a calculated one from the Alexandria database"}, "ground_state": {"method": "r²SCAN", "program": "dft", "energy_above_hull_meV_per_atom": 24, "magnetic_order": "none"}, "notes_on_the_results": {"notes": ["The plasma frequency is 0.83 eV in the ab plane and 2.16 along c, with a root mean square of 1.42. On their own k-mesh, these sums have 0.22 states per eV and atom at the Fermi level.", "The resistivity times λ is 159 × 10⁻¹⁶ Ω m² in the ab plane and 26.7 along c, with a harmonic mean of 60.0."]}, "run_times": {"this_property": ["r²SCAN single point with band energies, 5 runs (21 atoms, 160 k-points): from 15 s (bands at 35 k-points) to 76 s (bands at 320 k-points) on 16 vCPUs (AMD EPYC), summing to 3.6 min.", "BoltzTraP2, band interpolation and Boltzmann transport, 3 runs (21 atoms, 7 bands): from 3 s (35 irreducible k-points) to 4 s (234 irreducible k-points) on 4 vCPUs (AMD EPYC), summing to 10 s.", "Together these used 59 vCPU-minutes."]}}